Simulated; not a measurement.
{"title": "A matched pair for the selective deposition of Mo: MoO₂Br₂, with aniline as the inhibitor, on W(110) and on Si₃N₄", "precursor": "MoO₂Br₂ [dibromodioxomolybdenum]", "inhibitor": "aniline", "co-reactant": "H₂ [hydrogen]", "series": ["Selective deposition: each precursor, after aniline, on two surfaces. The first is bare W(110), and the second is amorphous Si₃N₄ with 4.3 NH₂ and 4.3 NH per nm²", "Selective deposition: MoO₂Br₂ [dibromodioxomolybdenum], after each inhibitor, on two surfaces. The first is bare W(110), and the second is amorphous Si₃N₄ with 4.3 NH₂ and 4.3 NH per nm²"], "method": "Plane-wave PAW DFT, on periodic slabs. Learned potentials quenched any glass and proposed the poses and paths, and r²SCAN+rVV10 refined the lowest, so it gives the structures, bond lengths and charges. The other functionals' energies are single points on those structures, with hybrids only where the slab has a gap. A lower pose or path may exist, and only a few sorts of first reaction were searched. On a layer those were up to three sorts at what is left of the surface, and one attack on the inhibitor.", "known_errors": "Such calculations failed our test of whether they predict a measured selectivity. A kinetic rule, which we fixed beforehand, turned their energies into a call of growth on one surface, on the other, or with no selectivity. It was right for 22 of 50 published cases (44%), where always saying “no selectivity” is right for 25. Of the 25 selective cases it got 6 and had 3 backwards, and it called 9 of the other 25 selective. Where all the functionals agreed it was right for 19 of 38. On 24 further cases it got 11, as does that same guess. This tests the slabs, the energies and that rule together, and says nothing of any one energy's accuracy. The simpler comparisons of rates that are given here weren't tested themselves, and neither they nor the methods' agreement should be read as a forecast of whether or where a film grows. Each surface is one small, ideal patch, which is taken to stay as it is. A rate is that of the most reactive site that was found, however scarce, so a face with few such sites can seem as reactive as one with many. Steps, grain boundaries, dirt, later reactions, the precursor's decomposition in the gas and the growth of nuclei are left out, so a ratio of first steps' rates isn't a film's selectivity. This method's transition states missed our check against measurements: r²SCAN+rVV10 put 18 of 19, mostly of small molecules on silicon and metals, lower against the gas than experiments do, and was off by 0.38 eV on average (76% of their mean size, or 3.7 decades in a rate at 250 °C), and rev-vdW-DF2 by 0.30 eV (59%). A second check judged r²SCAN+rVV10's mean errors by pass marks that we fixed beforehand. Its measurements are mostly of small molecules, and its desorptions mostly of weakly bound ones, near 200 K. The 55 free-energy barriers to desorption from metals were 22% off, mostly too high, which passes, but is no better than guessing one value for all (rev-vdW-DF2 was 30% off, mostly too low, and misses). Without Au and Ag r²SCAN+rVV10's error is 32%, which would miss. The 31 on bare oxides and graphite were 18% off, which passes (rev-vdW-DF2 was 29% off, and misses). The 20 prefactors of desorption were 1.5 decades off, mostly too high, which only just passes, but is no better than guessing one value for all. The 16 free-energy barriers to a first reaction on metals were 26% off, mostly too low, which misses (rev-vdW-DF2 was 26% off, mostly too low, and misses). The 14 free-energy barriers to a layer's decomposition on metals were 51% off, mostly too high, which misses, and is no better than guessing one value for all (rev-vdW-DF2 was 50% off, and misses). The worst was four times too high, in a perfect layer that left its fragments no free site, and 3 more layers gave no value. The 10 chances that a precursor reacts at a collision were 4.2 decades off, too high in 8, which misses, and is no better than guessing one value for all (rev-vdW-DF2 was 4.0 decades off, too high in 8, and misses). About half of those references are our estimates from the dose that saturates a face, whereas the calculation is for its best site. The 12 chances that H₂ or CH₄ reacts at a collision with a metal were 1.6 decades off, too high in 12, which passes (rev-vdW-DF2 was 1.0 decades off, too high in 10, and passes). The 43 full layers' densities were 27% off, which misses. On metals the outcome was right for 42 of 43 molecules that react on heating, and 18 of 27 that leave whole, which misses. Another 5 of its slowest cases hadn't ended. No rate was checked for a precursor of Mo, Ru or Hf, on a native oxide, or for any precursor on a layer. The Si₃N₄ slab isn't in its lowest form. The values here count from the slab as it was prepared, unless they say otherwise.", "definitions": "Energies are electronic ones, in eV, with no zero-point term. A binding energy, a top and a reaction energy count from the surface and the molecule apart, and are negative where they lie lower. A reaction's top is its highest saddle, or what stands in for one, and its products may lie higher still. Its barrier is that top above the whole molecule's bound state, as it's given. No barrier was searched between that state and the gas or a path's start, so the desorption barrier is taken as the binding's size. A reaction's values are those of the site where its path was followed, and its product may lie lower at another. A table of the fastest reaction's rates takes each method's own fastest at each temperature. But on a layer each reaction's way in from the gas was followed too, and gives the top where it's the harder step. A layer's loss counts from the intact layer, with any co-reactant apart. It's that of one of the better-held molecules, so a weaker one may go sooner, and the last ones later. A method that has no value for it is given r²SCAN+rVV10's in the fates. Those and the uptakes are a freshly dosed layer's, before any co-reactant. A star marks what is bound to the surface, and ·H a molecule or ligand that has taken up a hydrogen.", "rates": {"about": "Rates are by transition-state theory, from each named method's energies on r²SCAN+rVV10's structures, with a value for each temperature. The spread is the range of the methods' logarithms. rev-vdW-DF2 and optB88-vdW are close kin, so their agreement shows little. Gases are ideal, with their translation, rigid rotation, symmetry number and spin. Calculated vibrations are r²SCAN+rVV10's harmonic ones, of the whole molecule and of the surface's light atoms that it engages. A small imaginary one counts as real, and any under 50 cm⁻¹ is raised to that. Vibrations from the clean face are r²SCAN+rVV10's harmonic ones for the same sort of state without the inhibitor, so they leave out any entropy that crowding takes. Estimated vibrations come from a rule of ours, which turns a gas's rigid motions into soft vibrations and is fitted to calculated ones, so their prefactors are only typical ones. On 919 calculated states, most of them outside that fit, it misses the free energy's thermal part by 12% on average (about 13-fold in a rate at 280 °C), and by far more with bulky ligands, so it's shifted to match a like calculated state where there is one. Every site is taken to cover 0.2 nm², to match the calculated one, to ignore its neighbours and to trap each molecule that strikes it while it's empty. Desorption follows from that by detailed balance. “At once” marks a constant over kT/h, about 10¹³ s⁻¹, where this theory fails and no spread is given. A reaction's rate is how fast an unreacted site is converted for good, if that were its only reaction. A product can fall back until its by-product leaves, or until a further step uses it up, which is assumed to take a second. Only the time that a site spends unreacted is counted, so a rate can exceed that step's. A layer's group that leaves as a molecule counts as lost only once it's in the gas. An H atom that splits off an arriving molecule on a metal is assumed not to return. The rate includes the wait for a molecule, so it can't exceed the collisions, and methods that all reach that limit may still differ on the barrier. Tunnelling, other conformers and a weakly bound molecule's free gliding are left out, so the spread isn't the whole error. These are single steps on an ideal face, and not rates of growth.", "celsius": [250, 400, 550], "pressures_Pa": {"precursor": 10, "inhibitor": 100, "co-reactant": 100}}, "surfaces": {"W(110)": {"is": "bare W(110)", "work_function_eV": {"r²SCAN+rVV10": 4.99}}, "Si₃N₄": {"is": "amorphous Si₃N₄ with 4.3 NH₂ and 4.3 NH per nm²", "note": "This is one patch of 1.2 nm² of one glass, whose sites differ from each other and from other patches'. Its top has tetrahedra that share an edge, which may be unusually reactive.", "slab's_band_edges_from_the_vacuum_eV": {"r²SCAN+rVV10": {"highest_filled": -4.53, "lowest_empty": -0.76}, "HSE06-D3(BJ)": {"highest_filled": -5.15, "lowest_empty": -0.75}}}}, "precursor_on_the_clean_surfaces": {"Si₃N₄": {"cell": "1.16 nm², 105 atoms before the gas, 1×1 k-points and 540 eV", "whole_molecule": {"held_by": "1 bond between its Mo and the face's N and 2 hydrogen bonds between its O and the face's H", "shortest_distances_Å": {"its Mo to the face's N": 2.26, "its O to the face's H": 2.25}, "its_most_stretched_bond": "Mo–Br, by 6%", "bader_charge_of_the_bound_molecule_e": -0.24, "binding_energy_eV": {"r²SCAN+rVV10": -1.52, "rev-vdW-DF2": -1.35, "optB88-vdW": -1.52, "HSE06-D3(BJ)": -1.79, "spread": "0.44 eV (29%)"}, "vibrations": "calculated", "desorption": {"log10_prefactor_per_second_at_400_C": 17.8, "log10_rate_constant_per_second": {"r²SCAN+rVV10": [4.6, 7.6, 9.4], "rev-vdW-DF2": [6.3, 8.9, 10.5], "optB88-vdW": [4.6, 7.5, 9.4], "HSE06-D3(BJ)": [2.0, 5.5, 7.7], "spread": [4.3, 3.4, 2.8]}}}, "fastest_reaction_by_r²SCAN+rVV10_at_400_C": {"equation": "N–H* + MoO₂Br₂ → N–MoO₂Br* + HBr (one of its paths)", "sort": "exchange of its Br with the face's N–H", "lengths_at_its_top_Å": {"N–H, parting": 2.17, "Mo–Br, parting": 4.52, "Mo–N, forming": 2.0}, "reaction_energy_with_the_by_product_in_the_gas_eV": {"r²SCAN+rVV10": -0.35, "rev-vdW-DF2": -0.3, "optB88-vdW": -0.39, "HSE06-D3(BJ)": -0.64, "ωB97M-V": -0.5, "spread": "0.34 eV (97%)"}, "desorption_barrier_of_the_by_product_eV": {"r²SCAN+rVV10": 1.13, "rev-vdW-DF2": 1.03, "optB88-vdW": 1.08, "HSE06-D3(BJ)": 1.24, "ωB97M-V": 1.05, "spread": "0.21 eV (19%)"}, "vibrations": "calculated", "log10_prefactor_per_second_at_400_C": 13.8, "notes_on_the_results": {"doubts": ["Bonds other than its own changed too, and the energies include that.", "At its path's end the HBr has given its proton to another atom, so its desorption energy includes its forming again."]}}, "other_reactions": [{"equation": "N–H* + MoO₂Br₂ → N–MoOBr₂(OH)*", "no_result": "DFT followed it, but its top, its product or its rate was unsound, so its values are left out. As calculated it wasn't clearly faster than those that are given, though it might be."}, {"equation": "N–H* + MoO₂Br₂ → N–MoO₂Br* + HBr (one of its paths)", "r²SCAN+rVV10": {"reaction_energy_with_the_by_product_in_the_gas_eV": -0.06, "the_same_with_the_product_settled_to_a_lower_form_which_the_rates_do_not_use_eV": -0.19}, "notes_on_the_results": {"doubts": ["At its path's end the HBr has given its proton to another atom, so its desorption energy includes its forming again."]}}, {"equation": "MoO₂Br₂ → MoO₂Br₂*, with new covalent bonds", "doubts": ["Some of these results are doubtful; see the notes after them."], "r²SCAN+rVV10": {"reaction_energy_eV": -1.52}, "notes_on_the_results": {"doubts": ["At 400 °C its product mostly falls back.", "Its reaction energy is that of a lower form of the product, to which no way was calculated."]}}]}}, "inhibitor_on_the_clean_surfaces": {"W(110)": {"cell": "1.13 nm², 64 atoms before the gas, 3×3 k-points and 510 eV", "whole_molecule": {"held_by": "10 bonds between its C and the face's W and 1 bond between its N and the face's W", "shortest_distances_Å": {"its C to the face's W": 2.19, "its N to the face's W": 2.28}, "its_most_stretched_bond": "C–C, by 6%", "bader_charge_of_the_bound_molecule_e": -1.12, "binding_energy_eV": {"r²SCAN+rVV10": -3.68, "rev-vdW-DF2": -3.2, "optB88-vdW": -2.91, "spread": "0.77 eV (21%)"}, "vibrations": "calculated", "desorption": {"log10_prefactor_per_second_at_400_C": 19.1, "log10_rate_constant_per_second": {"r²SCAN+rVV10": [-16.1, -8.2, -3.3], "rev-vdW-DF2": [-11.5, -4.6, -0.3], "optB88-vdW": [-8.7, -2.4, 1.5], "spread": [7.4, 5.8, 4.8]}}}, "fastest_reaction_by_r²SCAN+rVV10_at_400_C": {"equation": "aniline → NHPh* + H*, by N–H scission", "doubts": ["Some of these results are doubtful; see the notes after them."], "sort": "scission of its N–H bond", "lengths_at_its_top_Å": {"N–H, parting": 1.38}, "bader_charge_of_the_gas's_atoms_at_its_end_e": -1.82, "vibrations": "calculated", "log10_prefactor_per_second_at_400_C": 13.6, "notes_on_the_results": {"doubts": ["By r²SCAN+rVV10 at 400 °C its H could return within a second, so its rate holds only if that H is carried off.", "Its reaction energy is that of a lower form of the product, to which no way was calculated."]}}, "other_reactions": [{"equation": "aniline → C₆H₆N* + H*, by C–H scission"}]}, "Si₃N₄": {"cell": "1.16 nm², 105 atoms before the gas, 1×1 k-points and 510 eV", "whole_molecule": {"held_by": "1 hydrogen bond between its H and the face's N", "shortest_distances_Å": {"its H to the face's N": 2.11}, "bader_charge_of_the_bound_molecule_e": -0.02, "binding_energy_eV": {"r²SCAN+rVV10": -0.89, "rev-vdW-DF2": -0.82, "optB88-vdW": -0.97, "HSE06-D3(BJ)": -0.98, "ωB97M-V": -0.91, "spread": "0.16 eV (18%)"}, "vibrations": "calculated", "desorption": {"log10_prefactor_per_second_at_400_C": 16.9, "log10_rate_constant_per_second": {"r²SCAN+rVV10": [9.6, 11.3, 12.3], "rev-vdW-DF2": [10.3, 11.8, 12.7], "optB88-vdW": [8.8, 10.6, 11.7], "HSE06-D3(BJ)": [8.8, 10.6, 11.7], "ωB97M-V": [9.4, 11.1, 12.2], "spread": [1.5, 1.2, 1.0]}}}, "fastest_reaction_by_r²SCAN+rVV10_at_400_C": {"equation": "NH₂* + aniline → NHPh* + NH₃", "sort": "condensation of its N–H with the face's N–H group", "lengths_at_its_top_Å": {"N–H, parting": 1.7, "H–N, forming": 1.06, "Si–N, forming": 2.51}, "reaction_energy_with_the_by_product_in_the_gas_eV": {"r²SCAN+rVV10": -0.27, "rev-vdW-DF2": -0.25, "optB88-vdW": -0.33, "HSE06-D3(BJ)": -0.35, "ωB97M-V": -0.32, "spread": "0.10 eV (37%)"}, "desorption_barrier_of_the_by_product_eV": {"r²SCAN+rVV10": 0.51, "rev-vdW-DF2": 0.48, "optB88-vdW": 0.54, "HSE06-D3(BJ)": 0.51, "ωB97M-V": 0.5, "spread": "0.06 eV (12%)"}, "vibrations": "calculated and estimated", "log10_prefactor_per_second_at_400_C": 11.5}, "other_reactions": [{"equation": "aniline → NHPh* + H*, by N–H scission, opening one of the face's Si–N bonds", "notes_on_the_results": {"doubts": ["At 400 °C its product mostly falls back."]}}]}}, "inhibitor_layers": {"W(110)": {"form": "a layer of C₆H₆N from aniline, held by N–W and C–W bonds (aniline → C₆H₆N* + ½ H₂)", "molecules_in_the_cell": 4, "molecules_per_nm2": 2.7, "height_Å": 3.5, "bonds_to_the_face": {"N–W": {"for_each_molecule": 2.0, "mean_Å": 2.21}, "C–W": {"for_each_molecule": 6.0, "mean_Å": 2.4}}, "share_of_the_face_hidden_from_above": 0.9, "widest_opening_from_above_Å": 1.9, "widest_opening_with_one_missing_Å": 4.2, "energy_of_adding_the_first_eV": {"r²SCAN+rVV10": -3.16, "rev-vdW-DF2": -2.84, "optB88-vdW": -2.62, "spread": "0.54 eV (17%)"}, "loss_by_H₂": {"equation": "C₆H₆N* + H₂ → aniline + H*", "doubts": ["Some of these results are doubtful; see the notes after them."], "note": "In r²SCAN+rVV10 its top is crossed far faster than this, and the rate is set by the escape of what leaves.", "reaction_energy_with_the_by_product_in_the_gas_eV": {"rev-vdW-DF2": 1.9, "optB88-vdW": 1.74}, "vibrations": "calculated", "notes_on_the_results": {"doubts": ["Its path passes through a minimum at -1.43 eV in r²SCAN+rVV10, and its rate includes the wait there, with another state's vibrations standing in for that minimum's.", "The layer is crowded, in that its weakest molecule gains 1.6 eV less than a lone one in r²SCAN+rVV10. Any one molecule's loss can relieve that, so a fast loss may only thin the layer."]}}}, "Si₃N₄": {"no_layer": "No layer was built, since by r²SCAN+rVV10 the whole molecule leaves within a second even at 100 °C, and no reaction that was found would leave a lasting product within an hour at 1 kPa and up to 400 °C."}}, "precursor_on_a_layer_with_one_molecule_missing": {"W(110)": {"cell": "1.48 nm², with 123 atoms in the slab and its layer, 2×2 k-points and a cutoff of 540 eV", "not_searched": ["No further reaction was searched, since in the learned potential the precursor reacts freely with the face itself."], "whole_molecule": {"held_by": "bonding of its Mo to the face's W, bonding of its O to the face's W, bonding of its Br to the face's W and hydrogen bonding of its Br to an inhibitor's H", "shortest_distances_Å": {"its Mo to the face's W": 2.54, "its O to the face's W": 2.04}, "height_of_its_Mo_above_the_undisturbed_layer's_highest_heavy_atom_Å": -0.3, "bader_charge_of_the_bound_molecule_e": -2.12, "binding_energy_eV": {"r²SCAN+rVV10": -5.87, "rev-vdW-DF2": -5.27, "optB88-vdW": -5.31, "spread": "0.60 eV (10%)"}, "vibrations": "estimated", "desorption": {"log10_prefactor_per_second_at_400_C": 19.1, "log10_rate_constant_per_second": {"r²SCAN+rVV10": [-36.8, -24.3, -16.4], "rev-vdW-DF2": [-31.0, -19.8, -12.7], "optB88-vdW": [-31.4, -20.1, -13.0], "spread": [5.8, 4.5, 3.7]}}}, "fastest_reaction_by_r²SCAN+rVV10_at_400_C": {"equation": "MoO₂Br₂ → MoO₂Br* + Br*", "doubts": ["Some of these results are doubtful; see the notes after them."], "sort": "scission of its Mo–Br bond", "lengths_at_its_top_Å": {"Mo–Br, parting": 3.04}, "vibrations": "from the clean face and estimated", "log10_prefactor_per_second_at_400_C": 13.2, "notes_on_the_results": {"doubts": ["By r²SCAN+rVV10 at 400 °C its product mostly falls back, so its rate rests on the assumed further step, and would be higher if that is quicker, as when its parts move apart on the metal or one of them desorbs."]}}, "other_reactions": [{"equation": "MoO₂Br₂ → its products* (Mo–O parted)", "doubts": ["Some of these results are doubtful; see the notes after them."], "notes_on_the_results": {"doubts": ["No barrier was found.", "At 400 °C its product mostly falls back.", "That nothing hinders its way from the gas is the learned potential's finding alone."]}}]}}, "run_times": {"about": "Measured hours of all the calculations that this pair draws on, most of which other records share. A card is a GPU.", "programs": ["dft", "dft", "PET-MAD-S 1.6.0", "simple-dftd3 1.7"], "r²SCAN+rVV10": {"core_hours": 2050.67}, "rev-vdW-DF2": {"core_hours": 112.87}, "optB88-vdW": {"core_hours": 162.56}, "HSE06-D3(BJ)": {"core_hours": 5.56, "card_hours": 0.12}, "ωB97M-V": {"core_hours": 8.18, "card_hours": 0.14}, "searches, and other runs": {"core_hours": 412.1, "card_hours": 0.23}}}